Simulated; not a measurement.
{"molecule": "CF3CH2CHF2", "what": "The cross section and rate for the ionisation of 1,1,1,3,3-pentafluoropropane by electrons, with its polarisability, in the gas", "formula": "C3H3F5", "smiles": "FC(F)CC(F)(F)F", "about": "Each species is calculated as one molecule in vacuum, in its lowest form found. Molecules are chosen to fill series, and some have never been made.", "series": ["The ions of fluoropropanes, in the gas"], "method": {"structure": "The lowest form found of the neutral, a singlet, from starts that the learned potential OrbMol-v2 proposed. It was relaxed in ωB97X-D3(BJ), in PySCF.", "cross_section": "The binary-encounter-Bethe (BEB) model of Kim and Rudd (Phys. Rev. A 50, 3954), a formula with no fitted constant, on the binding and kinetic energies of Hartree–Fock orbitals from PySCF 2.15.1. Those are in def2-TZVP. The level with the largest share (96%) of the orbital that ωB97X-D3(BJ)'s ion lacks is moved to ωB97M-V's vertical ionisation energy, as is any that lies above that, and the others keep Hartree–Fock's energies, which are often too deep. The rates depend strongly on those levels, so they're rougher than the peak. It's the total over all the ions that a collision gives, but leaves out excitation followed by autoionisation. Orbitals of like energies are listed together.", "on_G₀W₀'s_levels": "The same sum, on ωB97X-D3(BJ)'s orbitals in that basis, with their binding energies from PySCF's G₀W₀ (density-fitted, by analytic continuation), and with no level moved. Each estimates a band of the photoelectron spectrum, without spin–orbit coupling, though beyond about 20 eV a real band often breaks up into satellites. Levels that DFT puts deeper than 40 eV only keep DFT's energies, and are marked so. A level's make-up is Löwdin's, in the free atoms' orbitals.", "dipole_and_polarisability": "ωB97M-V without its VV10 term, in PySCF, with all electrons in x2c-TZVPPall and diffuse functions. The polarisability is the electronic part alone, from the dipole in small static fields."}, "checks_against_measurements": ["On 13 measured peak cross sections of main-group molecules (etchants, CO2 and halides of Si, Ga, Ge and Sn), BEB on Hartree–Fock's levels is off by a mean of 1.54 Å² (20.6%), and it misses the limits that were set beforehand (20% in values, 50% in their differences, and 85% of those with the right sign). Its mean signed error is -9.8%, and its largest is 3.71 Å². Its differences between related molecules are 38% off, and 10 of the 11 that are clearly not zero have the right sign. On those 13, BEB on G₀W₀'s levels is off by 22.7%, and misses the limits too. On 7 more (alcohols, oxides of nitrogen and C2H2), which are too few to judge, the two are off by 12.5% and 20.6%, or 16.1% and 19.5% with a rough value for SiMe4.", "The rates, and the cross sections away from the peak, aren't checked.", "On 240 measured photoelectron bands up to 20 eV, of 50 small closed-shell molecules with no metal (matched in order), G₀W₀ is off by a mean of 0.24 eV (1.6%) and at most 1.0 eV, which passes the limit of 3% that was set beforehand. On 58 measured first bands of closed shells, many with heavy atoms, G₀W₀ is off by a mean of 0.15 eV (1.3%) and at most 0.5 eV, which passes the limit of 3% that was set beforehand. Radicals' aren't checked.", "On 16 measured polarisabilities (of hydrides, halides, three metallocenes and OsO4), ωB97M-V is off by a mean of 0.31 Å³ (3.6%), which passes the limit of 6% that was set beforehand, as do its trends. Its mean signed error is -2.2%, and its largest is 0.93 Å³. Its differences between related molecules are 11% off, and 23 of the 23 that are clearly not zero have the right sign."], "doubts": ["Some of these results are doubtful; see the notes after them."], "vertical_ionisation_energy_eV": {"ωB97M-V": 12.94, "PBE0-D3(BJ)": 12.67, "r²SCAN-D4": 12.18, "B2GP-PLYP-D3(BJ)": 13.06, "CCSD(T)": 13.29}, "Hartree–Fock_orbitals_[binding_eV,kinetic_eV,electrons]": [[14.7, 59.6, 2, "moved to the ionisation energy"], [15.8, 63.3, 2], [16.4, 44.1, 2], [17.3, 69.0, 2], [17.5, 91.7, 2], [18.0, 94.2, 2], [18.5, 88.4, 6], [19.6, 83.4, 4], [20.1, 70.5, 2], [21.0, 75.0, 2], [21.5, 65.1, 2], [22.3, 57.3, 2], [22.8, 73.2, 4], [24.9, 64.8, 2], [26.7, 72.5, 2], [30.6, 48.1, 2], [44.5, 105.2, 6], [45.6, 95.1, 2], [47.3, 91.1, 2], [309.1, 436.0, 4], [313.5, 436.5, 2], [716.7, 1013.4, 10]], "BEB_cross_section_Å²": {"15 eV": 0.101, "20 eV": 0.806, "30 eV": 3.65, "50 eV": 7.26, "70 eV": 8.88, "100 eV": 9.69, "200 eV": 9.0, "500 eV": 5.99, "1000 eV": 3.82}, "its_peak": {"eV": 116, "Å²": 9.76}, "BEB_rate_coefficient_for_Maxwellian_electrons_m³_per_s": {"kT = 2 eV": {"value": 1.9e-17, "with_the_methods'_highest_and_lowest_ionisation_energies": [1.7e-17, 2.7e-17]}, "kT = 3 eV": {"value": 3.2e-16, "with_the_methods'_highest_and_lowest_ionisation_energies": [3e-16, 3.7e-16]}, "kT = 5 eV": {"value": 3.9e-15, "with_the_methods'_highest_and_lowest_ionisation_energies": [3.8e-15, 4.2e-15]}, "kT = 10 eV": {"value": 3.5e-14, "with_the_methods'_highest_and_lowest_ionisation_energies": [3.5e-14, 3.6e-14]}}, "on_G₀W₀'s_levels": {"G₀W₀_levels_[binding_eV,kinetic_eV,electrons,make-up]": [[13.4, 69.9, 2, "54% F 2p, 29% C 2p"], [14.4, 71.0, 2, "57% F 2p, 29% C 2p"], [15.3, 79.4, 4, "76% F 2p"], [15.6, 81.5, 2, "81% F 2p"], [15.6, 92.9, 2, "95% F 2p"], [16.1, 89.2, 4, "98% F 2p"], [16.6, 69.2, 2, "66% F 2p, 21% C 2p"], [17.3, 83.0, 4, "96% F 2p"], [18.0, 61.1, 2, "54% F 2p, 28% C 2p"], [19.1, 73.4, 2, "71% F 2p, 21% C 2p"], [19.5, 65.3, 2, "59% F 2p, 26% C 2p"], [20.1, 52.9, 2, "44% C 2p, 43% F 2p"], [20.7, 73.2, 4, "68% F 2p"], [22.6, 67.0, 2, "46% F 2p"], [24.0, 75.2, 2, "42% F 2p, 24% C 2s"], [26.9, 49.0, 2, "48% C 2s, 23% C 2p"], [38.4, 105.6, 6, "82% F 2s"], [39.6, 93.7, 2, "72% F 2s"], [41.4, 89.3, 2, "68% F 2s, 21% C 2s"], [282.8, 435.6, 4, "99% C 1s", "DFT's"], [286.9, 435.9, 2, "100% C 1s", "DFT's"], [674.8, 1012.8, 10, "100% F 1s", "DFT's"]], "BEB_cross_section_Å²": {"15 eV": 0.0813, "20 eV": 1.37, "30 eV": 4.86, "50 eV": 8.87, "70 eV": 10.6, "100 eV": 11.4, "200 eV": 10.4, "500 eV": 6.82, "1000 eV": 4.33}, "its_peak": {"eV": 111, "Å²": 11.4}, "BEB_rate_coefficient_for_Maxwellian_electrons_m³_per_s": {"kT = 2 eV": 2.8e-17, "kT = 3 eV": 4.7e-16, "kT = 5 eV": 5.5e-15, "kT = 10 eV": 4.6e-14}, "agreement": "Its first level, at 13.42 eV, is 4% above ωB97M-V's vertical ionisation energy. Its peak is 17% above that on Hartree–Fock's levels, and its rate at kT = 3 eV is 49% above theirs."}, "in_ωB97M-V": {"dipole_moment_D": 1.49, "mean_polarisability_Å³": 6.42}, "atoms_in_ωB97X-D3(BJ)_Å": "F 0.000 0.000 0.000; C -0.017 -1.321 -0.322; F 1.168 -1.606 -0.936; C -1.141 -1.620 -1.295; C -2.519 -1.524 -0.676; F -2.837 -0.276 -0.309; F -2.618 -2.304 0.421; F -3.454 -1.940 -1.548; H -0.068 -1.897 0.605; H -1.018 -2.639 -1.664; H -1.083 -0.927 -2.136", "notes_on_the_results": {"doubts": ["ωB97M-V is 0.36 eV from CCSD(T) for the vertical ionisation energy, so the main value is unsure."]}, "run_times": ["ωB97X-D3(BJ) relaxations of a neutral species, with its vibrations, and its single points in four functionals and with spin–orbit coupling, and its ions at that structure, its Hartree–Fock orbitals and its dipole in small fields, in PySCF (11 atoms): 373 s on 8 vCPUs (AMD EPYC).", "ωB97X-D3(BJ) single points of a neutral and its cation, with the neutral's Hartree–Fock orbitals and G0W0 levels, in PySCF (11 atoms): 70 s on 4 vCPUs (AMD EPYC)."]}